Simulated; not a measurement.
{"formula": "Y2S3", "space_group": "Pnma", "property": "point defect", "of": {"defect": "F on S's site", "site": ["S", "4c", 0.273, 0.25, 0.1949]}, "method": {"name": "HSE06 supercell at one k-point, with the atoms held where r²SCAN left them after a search in PBEsol, and corrected for its size", "program": "VASP 6.6.1, with our DFT code for the band gap and the permittivities, and pydefect 0.10.1 for the correction"}, "notes": ["Charges from +1 to −1 were calculated, in a supercell of 60 atoms whose images lie 10.5 Å apart. There, at one mean-value k-point, away from Γ, VASP relaxed twelve defect structures with PBEsol, and then, with r²SCAN, the best at each charge that the defect held. A relaxation stops, often at its first step in the second functional, once it is predicted to gain under 4 meV more in the first or 8 meV in the second, and that gain is counted. One that runs out of steps may have up to 50 meV left. The size correction (after Kumagai and Oba) uses a static permittivity of 16.5 to 18.2 by axis. Of three sites it is on the one that is lowest at a charge of +1, by 0.04 and 0.66 eV in PBEsol. Its other charges were started only there, and on another site its levels may differ.", "Only the nearest neighbours are listed, so longer bonds may be left out.", "A shallow level's depth isn't the hybrid's own, since the model takes its mass and permittivity from the study in r²SCAN.", "The remaining notes are on the crystal's structure and ground state.", "A real form can lie above another if it is made at high pressure or temperature. DFT can also misrank two forms, as r²SCAN puts rutile above anatase, and hcp Co above bcc."], "caution": "Some of these results are doubtful; see the notes after them.", "structure": {"cell": {"a": 10.638, "b": 3.872, "c": 10.512}, "sites": [["Y", "4c", 0.0099, 0.25, 0.1869], ["Y", "4c", 0.1916, 0.25, 0.5046], ["S", "4c", 0.1188, 0.25, 0.9445], ["S", "4c", 0.273, 0.25, 0.1949], ["S", "4c", 0.4535, 0.25, 0.8729]], "relaxed_in": "r²SCAN", "starting_structure": "a calculated one from the Materials Project"}, "values": {"host_band_gap_eV": 1.45, "stable_charges": [1, 0], "transition_levels": [{"charges": "+1/0", "above_valence_band_eV": 1.43, "below_conduction_band_eV": 0.02, "kind": "shallow donor"}]}, "ground_state": {"method": "r²SCAN", "program": "our DFT code", "energy_above_hull_meV_per_atom": 17, "magnetic_order": "none"}, "notes_on_the_results": {"notes": ["VASP then ran HSE06 on two of the defect's structures and on the perfect cell, with the atoms held. Those are the states that were stable in r²SCAN or might become so, and the hybrid hasn't tested any other charge. The valence-band top is the perfect cell's highest level, moved by r²SCAN's step from its k-point to the true top, and the gap of 1.5 eV is HSE06's by our DFT code.", "As the Fermi level rises through the gap, the defect's charge goes from +1 to 0. (+1/0) is shallow: no deeper state of its electron was found, and a hydrogen-like model with a calculated band mass of 0.48 free-electron masses binds it by roughly 0.022 eV. No negative state was found to be stable in the gap.", "Counting from the valence-band top, the study from r²SCAN's energies, in the same gap, has (+1/0) shallow, about 0.022 eV from the conduction-band bottom by a hydrogen-like model.", "At a charge of +1, it has 3 Y at 2.42 to 2.46 Å and 1 S at 2.94 Å, where S had 5 Y at 2.80 to 3.37 Å and 1 S at 3.10 Å (of which 2 Y are now 3.77 to 4.20 Å away), and lies 0.8 Å off the site.", "In HSE06 some of the charge is in a band at a charge of 0, so that state is left out.", "At a charge of −1 the extra electrons spread widely from each of the search's usual starting structures that settled in PBEsol, whose conduction band lies too low. So four distorted starting structures were relaxed again at a k-point where that band lies 0.82 eV higher. None gave a settled structure with those electrons localised in the gap. A DX centre isn't ruled out.", "These further numbers aren't settled. A state at a charge of 0 isn't counted, since some of the charge is in a band. If it is counted, then by HSE06's own states, at +1 and 0, (+1/0) lies 0.29 eV inside the conduction band. The energy of so spread an electron depends on the cell. At its one k-point, the perfect crystal's lowest empty level lies 0.46 eV above the conduction-band bottom, and the electron gains up to 0.10 eV by exchange with itself.", "The remaining notes are on the crystal's structure and ground state.", "The crystal lies 17 meV per atom above another structure of this formula, one built by analogy with a form of Tm₂S₃, in space group Ia-3.", "Another structure of this formula, a measured one (COD 4030479) in space group P2_1/m, lies 7 meV per atom below the crystal.", "At its size, the gap in r²SCAN is typically 20 to 40% too narrow, by our tests, and can be under half the real one."], "on_the_method": {"known_error": "Twenty donors' levels were 0.13 eV from measured ones on average, but the eight deeper than 0.1 eV were 0.3 off and the worst 1.2."}}, "run_times": {"this_property": ["Our DFT code, r²SCAN single point (20 atoms, 24 k-points): 11 s on 4 vCPUs (Intel Xeon).", "Our DFT code, HSE06 single point (20 atoms, 32 k-points): 57 s on 32 vCPUs (Intel Xeon).", "Our DFT code, r²SCAN single point with band energies (20 atoms, 48 k-points, bands at 4 k-points): 18 s on 4 vCPUs (Intel Xeon).", "Our DFT code, r²SCAN DFPT Γ-point phonons, permittivity and Born charges with their ground state (20 atoms, 72 k-points, further k-points of its own for the field's response): 2.7 min on 16 vCPUs (AMD EPYC).", "pydefect, finite-size charge corrections, 12 runs: 2 to 5 s each on 4 vCPUs, summing to 38 s.", "Its runs, timed or not, include those on the perfect crystal, and the semilocal search for the defect's structures."]}}